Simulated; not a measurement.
{"formula": "RbTaOI4", "space_group": "C2", "property": "spin–orbit splittings at the band edges", "method": {"name": "r²SCAN with spin–orbit coupling", "program": "dft", "known_error": "In our tests on 11 semiconductors with no atom heavier than tellurium, r²SCAN's split-off energies were typically 5% under the measured ones (in Carrier and Wei, arXiv:cond-mat/0403409), while its gaps are usually too narrow, and its spin splittings have had only one test against measurement (Sakano et al., arXiv:1205.3005)."}, "notes": ["The bands, and so the gap, were made self-consistent with spin–orbit coupling, with no atom moved.", "Coordinates of k are in the reciprocal axes of the conventional cell.", "The remaining notes are on the crystal's structure and ground state.", "The gap of a halide in r²SCAN+rVV10 is typically 25 to 35% too narrow, by our tests."], "structure": {"cell": {"a": 14.554, "b": 3.985, "c": 8.453, "beta": 107.3}, "sites": [["Rb", "2a", 0, 0, 0], ["Ta", "2b", 0, 0.4523, 0.5], ["O", "2b", 0, 0.9953, 0.5], ["I", "4c", 0.1405, 0.5023, 0.3414], ["I", "4c", 0.1455, 0.5005, 0.8007]], "relaxed_in": "r²SCAN+rVV10", "starting_structure": "a calculated one from the Alexandria database"}, "values": {"r²SCAN_gap_without_the_coupling_eV": 1.21, "r²SCAN_gap_with_the_coupling_eV": 1.1, "valence_top_at": "near k = (0.13, 0, −0.02)", "conduction_bottom_at": "near k = (0.17, 0, 0.04)", "valence_spin_splitting_meV": 42, "valence_spin_splitting_coefficient_α_eV_Å": 0.48, "conduction_spin_splitting_meV": 27, "conduction_spin_splitting_coefficient_α_eV_Å": 0.17}, "ground_state": {"method": "r²SCAN+rVV10", "program": "dft", "energy_above_hull_meV_per_atom": 25, "magnetic_order": "none"}, "notes_on_the_results": {"notes": ["Without the coupling, neither edge is a threefold level that lies clear of the other bands, so no split-off energy is given.", "Spins at the valence edge: the band's two branches lie 42 meV apart. The edge lies 0.054 Å⁻¹ from Γ, where time reversal makes them meet, and 11 meV higher than the band there. Near Γ they part by 2αk, with a linear coefficient α of 0.48 eV Å along [1 0 0] and 0.06 across it. The spins keep mostly to one axis, roughly along [0 0 1]. Their component along it makes up 99% of their squared length, with each direction of k weighted by its splitting squared. Rashba's pattern makes up 48% of the spins' squared length, with the same weights.", "Spins at the conduction edge: the band's two branches lie 27 meV apart. The edge lies 0.090 Å⁻¹ from Γ, where time reversal makes them meet, and 6.1 meV lower than the band there. Near Γ they part by 2αk, with a linear coefficient α of 0.17 eV Å roughly along [1 0 1] and next to nothing across it. The spins keep mostly to one axis, along [2 0 −1]. Their component along it makes up 92% of their squared length, with each direction of k weighted by its splitting squared. Rashba's pattern makes up 51% of the spins' squared length, with the same weights."]}, "run_times": {"this_property": ["r²SCAN single point, 2 runs (7 atoms): 11 s (36 k-points) and 35 s (200 k-points) on 4 vCPUs (Intel Xeon).", "r²SCAN single point with band energies, 2 runs (7 atoms, 36 k-points): 22 s (bands at 37 k-points) and 55 s (bands at 98 k-points) on 4 vCPUs (Intel Xeon).", "r²SCAN+SOC single point with band energies (7 atoms, 36 k-points, with a search for the band edges over many further k-points): 40 s on 16 vCPUs (Intel Xeon).", "Together these used 19 vCPU-minutes."]}}